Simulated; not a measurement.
{"formula": "Si3N4", "space_group": "Fd-3m", "property": "an insulator's gap by self-consistent GW, with excitons in the screening", "method": {"name": "QSGW with the vertex, starting from the crystal as relaxed in r²SCAN", "program": "VASP 6.6.1; our DFT code", "as_run": ["QSGW with the vertex, by VASP on top of our DFT code's G₀W₀, on the structure that r²SCAN relaxed in our DFT code, without spin–orbit coupling or phonons. Starting from HSE06, the levels and orbitals are iterated in both G and the screening, first plainly and then with the attraction between electrons and holes in the screening."], "by_quantity": ["band gap, least direct gap: QSGW with the vertex"], "in_general": "Quasiparticle self-consistent GW, with a vertex that adds the attraction between electrons and holes to its screening, and so removes most of plain QSGW's excess. A like method missed measured gaps by 0.3 eV on average over 101 crystals (Großmann and colleagues, 2025). Spin–orbit coupling and phonons, which both narrow gaps, are left out. Our DFT code calculates the first step and VASP the further cycles. Our own scripts extrapolate the first step in plane waves and k-points, add the cycles' change, corrected for their coarse mesh, and interpolate onto denser bands.", "caveats": ["The vertex's step is from 8 k-points, with 32 filled bands and 39 empty ones. The numerical error is about ±0.24 eV, its largest part from the vertex's bands and cycles.", "Those differ slightly, which adds to the error of any difference between the runs, and can by itself fail a check."]}, "notes": ["QSGW with the vertex, by VASP on top of our DFT code's G₀W₀, on the structure that r²SCAN relaxed in our DFT code, without spin–orbit coupling or phonons. Starting from HSE06, the levels and orbitals are iterated in both G and the screening, first plainly and then with the attraction between electrons and holes in the screening.", "The attraction between electrons and holes makes the electrons screen more strongly, and that is what narrows the gap."], "structure": {"origin_choice": 2, "cell": {"a": 7.73}, "sites": [["Si", "8a", 0.125, 0.125, 0.125], ["Si", "16d", 0.5, 0.5, 0.5], ["N", "32e", 0.2574, 0.2574, 0.2574]], "relaxed_in": "r²SCAN", "starting_structure": "a calculated one from the Open Quantum Materials Database"}, "values": {"band_gap_by_QSGW_with_the_vertex_in_eV": 5.9, "least_direct_gap_by_QSGW_with_the_vertex_in_eV": 5.98}, "notes_on_the_results": {"notes": ["Band gap by QSGW with the vertex: 5.90 eV, indirect, from a point near k = (0.33, 0.33, 0) to Γ. The least direct gap is 5.98 eV, at Γ. Here k is in the reciprocal axes of the conventional cell.", "Between the two edge states HSE06 gives a gap of 4.76 eV, one step of GW from it gives 5.75, QSGW gives 6.31 and QSGW with the vertex gives 5.90."], "on_the_method": {"uncertainty_of_the_calculation": {"band gap": "0.24 eV"}}}, "run_times": {"this_calculation": ["Our DFT code, G₀W₀@HSE06 quasiparticle energies with their ground state, 2 runs (14 atoms, 294 bands, 100 eV screening cutoff): 13 s (3×3×3 k-mesh) and 25 s (4×4×4 k-mesh) on 4 vCPUs (AMD EPYC).", "Our DFT code, G₀W₀@r²SCAN quasiparticle energies with their ground state (14 atoms, 4 k-points, 294 bands, 100 eV screening cutoff): 7 s on 4 vCPUs (AMD EPYC).", "Our DFT code, G₀W₀@r²SCAN quasiparticle energies with their ground state, 3 runs (14 atoms, 4 k-points): from 18 s (588 bands, 165 eV screening cutoff) to 13 min (2,130 bands, 400 eV screening cutoff) on 4 vCPUs (AMD EPYC), summing to 15 min.", "Our DFT code, r²SCAN single point with band energies (14 atoms, 5×5×5 k-mesh, bands at 6 k-points): 3 s on 4 vCPUs (AMD EPYC)."]}}